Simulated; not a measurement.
{"property": "formation energy and charge levels of a defect in a 2D semiconductor or insulator", "host": "monolayer GaS (GaSe type)", "formula": "GaS", "defect": "Nb on a site of Ga", "symbol": "Nb_Ga", "series": ["Atoms on a site of Ga, in monolayer GaS, with what is put in changing", "Monolayers with Nb on the site of a cation, with the host changing"], "method": "Plane-wave PAW DFT in our DFT code, on a free-standing monolayer that repeats only in its plane, with no symmetry and no vibrations. r²SCAN+rVV10 made 90 rough relaxations in a cell of 48 sites at one k-point, from different sites, remade bonds, random moves and net spins, and from the lowest neutral shapes among 120 relaxations in a learned potential. The search had no starts from the learned potential PET-MAD. In 3,051 other cases its starts gave a neutral form over 0.1 eV (4% of a typical gap) below the other first starts' in 1.0%, and such a form of another defect in 2.4%. That test covered only neutral states. r²SCAN+rVV10 relaxed the lowest few at each charge in the main cell of 144 sites at Γ, and HSE06, which has no dispersion here, relaxed the lowest few of those, and each charge's shape at the next. r²SCAN+rVV10 also tried HSE06's lowest. rev-vdW-DF2 relaxed only r²SCAN+rVV10's lowest, or failing that HSE06's. Each of these three functionals has its own lattice, which is held. Forces were brought under 0.025 eV/Å. The charges from −2 to +2 were tried. The screened hybrid is a single point on HSE06's structure. It is r²SCAN with a share of exact exchange that follows the sheet's calculated screening, from 15% at short range to 100% at long range. Spin–orbit coupling is only in the values that name it, which are single points with any moment along the normal. Each listed charge's lowest state in the main cell was tested by our DFT code's search for lower electronic states. A charged cell is corrected to a lone defect by our own form of the dielectric-slab correction (after Komsa and others, Phys. Rev. X 4, 031044), with r²SCAN+rVV10's static polarisabilities and the far atoms' potentials.", "lab_check_and_known_error": "This kind missed its lab check for levels, sites and ionisation energies, and passed it for the type of doping. The levels were measured by tunnelling in Mo and W dichalcogenides on substrates, while these sheets are free, and are themselves uncertain by 0.1 to 0.35 eV. With spin–orbit shifts added, HSE06's one-electron levels missed 21 measured depths by 0.30 eV on average (14% of the gap, against a mark of 10%), mostly by being shallower, and ordered 87% of clearly different pairs rightly. Its charge transition levels missed 12 by 0.29 eV (15%), the screened hybrid's by 0.27 (14%), and both ordered only 55% rightly. HSE06 had the measured type of doping in 24 of 26 cases, and the site, shape or spin in 10 of 14, some of them measured on thicker crystals, and two hosts' ionisation energies missed by 3% on average. Before doubtful measurements were set aside those were 25 of 29, 10 of 15 and, for three hosts, 6%. No formation energy was checked against a measurement. In r²SCAN+rVV10, and mostly in Mo and W dichalcogenides, a cell about twice as large moved formation energies and levels by 0.02 eV on average (under 1% of the mean energy or gap), though a shallow carrier's can move by 0.2. In that functional VASP repeated 49 formation energies to 0.02 eV on average (0.7% of their mean size), and 99 levels to under 0.01 eV (0.3% of the gap). In 59 cases from across this kind, a search with three times the starts found an HSE06 state that was over 0.1 eV lower (4% of a typical gap) at 10 of 195 charges, by up to 0.85 eV, though at none in a Mo or W dichalcogenide.", "definitions": "A defect counts as named while its guests stay near their sites and no other atom leaves its own by most of a bond. Other defects of the same atoms, such as swaps, weren't searched in full. Charge transition levels are thermodynamic, between the lowest shapes and spins found at each charge, and include the weakly screened energy of charging a sheet in vacuum. Of the band gaps, only the screened hybrid's and G₀W₀'s have that energy too, so a level just beyond another method's edge (a negative depth) can be inside a free sheet's gap. The screened hybrid's depths can be a few tenths of an eV too large, as its gap is mostly wider than G₀W₀'s and lacks spin–orbit coupling. A substrate or a dielectric would narrow the gap, and make donors and acceptors shallower. A carrier spreads over the cell if its mean weight on the outer half of the atoms is over 60% of that on all. A charge that is only such a carrier isn't counted, and a method that doesn't hold a charge has no value for its levels. A defect that is positive at mid-gap acts as a donor, and one that is negative as an acceptor, while a neutral one may still be a deep trap. There two charges are given where a level lies within 0.1 eV, and a neutral defect's spread carrier counts as given up. The screening length is 2π times the in-plane polarisability. One-electron levels are Kohn–Sham eigenvalues above that method's valence band, aligned by the far atoms with no charge correction. They're among the ten bands on either side of the last filled one, less those that spread over the cell. Without spin or spin–orbit coupling each holds two electrons. HSE06's solid reservoirs have r²SCAN+rVV10's cells, which are scaled to its own minimum unless they hold layers, chains or molecules. In a limit that is rich in one of the host's elements, the monolayer sets the other's, and no further compound is considered. A method in which the monolayer is unstable against its elements has no such limits. Heights count from the bent sheet, and nearest atoms are in Å from the defect's middle, with z along the normal. Moments are Hirshfeld's. A small v is a vacancy.", "notes": ["In the screened hybrid the charge +2 isn't listed as stable, since it's the lowest only at Fermi levels where the perfect sheet itself traps carriers, or within 0.05 eV of those."], "host_values": {"lattice_constants_Å": {"HSE06": [3.598], "r²SCAN+rVV10": [3.577], "rev-vdW-DF2": [3.61]}, "bonds_in_HSE06_Å": {"Ga–S": [2.33], "Ga–Ga": [2.46]}, "band_gap_eV": {"HSE06": 3.24, "screened hybrid": 4.29, "r²SCAN+rVV10": 2.81, "rev-vdW-DF2": 2.43, "r²SCAN+rVV10 with spin–orbit coupling": 2.8, "G₀W₀ from r²SCAN, on HSE06's structure": 4.25}, "valence_band_from_the_vacuum_eV": {"HSE06": -6.78, "screened hybrid": -7.34, "r²SCAN+rVV10": -6.49, "rev-vdW-DF2": -6.45, "r²SCAN+rVV10 with spin–orbit coupling": -6.49}, "static_screening_length_in_r²SCAN+rVV10_Å": 32.8, "carriers_trapped_by_the_perfect_sheet": {"about": "In the same cells and methods, the sheet with no defect was searched for a pair of holes or of electrons that traps itself, from joined atoms and broken bonds, and in HSE06 for a single carrier, from a few distortions. A positive depth means that they are lower trapped than in the band, and a negative one that the state is metastable. No barrier to trapping was calculated, and none of this was checked against a measurement.", "states": [{"carriers": "two electrons", "structure_in_HSE06": "Of the host's atoms, these have drawn together: Ga–Ga from 4.36 to 2.71 Å. Of the host's atoms, these have drawn apart: Ga–S from 2.33 to 3.26 Å and Ga–S from 2.33 to 3.27 Å.", "transition": "(0/-2)", "below_the_conduction_band_eV": {"HSE06": -0.64, "screened hybrid": -0.13, "r²SCAN+rVV10": -0.77}}, {"carriers": "a hole", "structure_in_HSE06": "No bond is made or broken. The largest moment is 0.12 μB, on Ga.", "transition": "(+1/0)", "above_the_valence_band_eV": {"HSE06": -0.27, "screened hybrid": 0.25}}, {"carriers": "two holes", "structure_in_HSE06": "Of the host's atoms, these have drawn apart: Ga–Ga from 2.46 to 4.32 Å.", "transition": "(+2/0)", "above_the_valence_band_eV": {"HSE06": -0.43, "screened hybrid": 0.01, "r²SCAN+rVV10": -0.83}}]}, "formation_energy_eV_per_formula_unit": {"HSE06": -1.55, "r²SCAN+rVV10": -1.46, "rev-vdW-DF2": -1.28}}, "formation_energy_when_neutral_eV": {"from bcc Nb and solid Ga (Cmce)": {"HSE06": 1.64, "r²SCAN+rVV10": 1.79, "rev-vdW-DF2": 1.97}, "on the two limits": "They are lower bounds, since a guest's own compounds with the host's elements may form first, which can raise them by several eV.", "Ga-rich, with Nb from bcc Nb": {"HSE06": 1.64, "r²SCAN+rVV10": 1.79, "rev-vdW-DF2": 1.97}, "S-rich, with Nb from bcc Nb": {"HSE06": 0.09, "r²SCAN+rVV10": 0.33, "rev-vdW-DF2": 0.69}}, "charge_with_the_Fermi_level_at_mid_gap": {"HSE06": "0", "screened hybrid": "0", "r²SCAN+rVV10": "0", "rev-vdW-DF2": "0"}, "charges_stable_within_the_gap": {"HSE06": [1, 0, -1], "screened hybrid": [1, 0, -1]}, "charge_transition_levels": [{"transition": "(+2/+1)", "from_the_vacuum_eV": {"HSE06": -7.14, "screened hybrid": -7.25, "r²SCAN+rVV10": -7.08, "rev-vdW-DF2": -6.91, "r²SCAN+rVV10 with spin–orbit coupling": -7.07}, "above_the_valence_band_eV": {"HSE06": -0.36, "screened hybrid": 0.09, "r²SCAN+rVV10": -0.58, "rev-vdW-DF2": -0.47, "r²SCAN+rVV10 with spin–orbit coupling": -0.58}, "below_the_conduction_band_eV": {"HSE06": 3.6, "screened hybrid": 4.2, "r²SCAN+rVV10": 3.39, "rev-vdW-DF2": 2.9, "r²SCAN+rVV10 with spin–orbit coupling": 3.39}, "notes_on_the_results": {"caution": ["In HSE06 and the screened hybrid the perfect sheet's own level for trapped holes is deeper than this one or within 0.2 eV of it, so in this step the defect holds them little better, if at all."]}}, {"transition": "(+1/0)", "from_the_vacuum_eV": {"HSE06": -5.98, "screened hybrid": -6.1, "r²SCAN+rVV10": -5.94, "rev-vdW-DF2": -5.83, "r²SCAN+rVV10 with spin–orbit coupling": -5.94}, "above_the_valence_band_eV": {"HSE06": 0.79, "screened hybrid": 1.24, "r²SCAN+rVV10": 0.55, "rev-vdW-DF2": 0.61, "r²SCAN+rVV10 with spin–orbit coupling": 0.55}, "below_the_conduction_band_eV": {"HSE06": 2.44, "screened hybrid": 3.05, "r²SCAN+rVV10": 2.25, "rev-vdW-DF2": 1.81, "r²SCAN+rVV10 with spin–orbit coupling": 2.25}}, {"transition": "(0/-1)", "from_the_vacuum_eV": {"HSE06": -4.04, "screened hybrid": -4.06, "r²SCAN+rVV10": -4.02, "rev-vdW-DF2": -4.18, "r²SCAN+rVV10 with spin–orbit coupling": -4.02}, "above_the_valence_band_eV": {"HSE06": 2.74, "screened hybrid": 3.28, "r²SCAN+rVV10": 2.47, "rev-vdW-DF2": 2.26, "r²SCAN+rVV10 with spin–orbit coupling": 2.47}, "below_the_conduction_band_eV": {"HSE06": 0.5, "screened hybrid": 1.01, "r²SCAN+rVV10": 0.33, "rev-vdW-DF2": 0.17, "r²SCAN+rVV10 with spin–orbit coupling": 0.33}}, {"transition": "(-1/-2)", "caution": "Some of these results are doubtful; see the notes after them.", "from_the_vacuum_eV": {"HSE06": -2.86, "screened hybrid": -2.82, "r²SCAN+rVV10": -2.86, "rev-vdW-DF2": -3.05, "r²SCAN+rVV10 with spin–orbit coupling": -2.85}, "above_the_valence_band_eV": {"HSE06": 3.92, "screened hybrid": 4.51, "r²SCAN+rVV10": 3.64, "rev-vdW-DF2": 3.39, "r²SCAN+rVV10 with spin–orbit coupling": 3.64}, "below_the_conduction_band_eV": {"HSE06": -0.68, "screened hybrid": -0.22, "r²SCAN+rVV10": -0.83, "rev-vdW-DF2": -0.96, "r²SCAN+rVV10 with spin–orbit coupling": -0.83}, "notes_on_the_results": {"caution": ["In HSE06 and the screened hybrid the perfect sheet's own level for trapped electrons is deeper than this one or within 0.2 eV of it, so in this step the defect holds them little better, if at all. At the charge -2 the same atoms were 0.4 eV lower as another defect, in r²SCAN+rVV10's rough search, which isn't counted."]}}], "agreement_of_the_methods": "HSE06, r²SCAN+rVV10 and rev-vdW-DF2 agree on the sign of the formation energy from the elements, and span 0.33 eV, or 17% of the largest. HSE06, screened hybrid, r²SCAN+rVV10 and rev-vdW-DF2 agree on its charge at mid-gap. From the vacuum, the 4 functionals' (+2/+1) levels span 0.34 eV, or 11% of HSE06's gap. From the vacuum, the 4 functionals' (+1/0) levels span 0.27 eV, or 8% of HSE06's gap. From the vacuum, the 4 functionals' (0/-1) levels span 0.16 eV, or 5% of HSE06's gap. From the vacuum, the 4 functionals' (-1/-2) levels span 0.23 eV, or 7% of HSE06's gap.", "states": [{"charge": 2, "method": "HSE06", "net_spin_μB": 0, "structure": "One Nb lies 0.49 Å outwards from a site of Ga, with 3 S at 2.25 Å and 1 Ga at 2.74 Å.", "Bader_charges_e": ["Nb +1.66"], "one_electron_levels_in_the_gap_eV": {"HSE06": ["1.35 (×2): empty, 54% on Nb, 29% on S, 17% on Ga", "2.02 (×2): empty, 39% on Nb, 39% on S, 22% on Ga", "2.73: empty, 36% on S, 33% on Nb, 31% on Ga"], "r²SCAN+rVV10 with spin–orbit coupling": ["0.71 (×2): empty", "0.74 (×2): empty", "1.50 (×4): empty", "2.21 (×2): empty"]}, "charge_correction_eV": 3.13, "nearest_atoms": ["Nb 0.00 0.00 1.74", "Ga 0.00 0.00 -1.00", "S 0.00 2.21 2.19", "S 1.91 -1.10 2.20", "S -1.91 -1.10 2.20"]}, {"charge": 1, "method": "HSE06", "net_spin_μB": 1, "structure": "One Nb lies 0.43 Å outwards from a site of Ga, with 3 S at 2.29 and 2.33 (×2) Å and 1 Ga at 2.72 Å.", "largest_moments_μB": ["Nb 0.80"], "Bader_charges_e": ["Nb +1.56"], "one_electron_levels_in_the_gap_eV": {"HSE06": ["0.24: up, filled, 51% on Nb, 33% on S, 17% on Ga", "1.65: up, empty, 56% on Nb, 26% on S, 17% on Ga", "2.30 (×2): up, empty, 38% on Nb, 36% on S, 25% on Ga", "2.92: up, empty, 36% on S, 34% on Ga, 30% on Nb", "1.98: down, empty, 55% on Nb, 25% on S, 20% on Ga", "2.46 (×2): down, empty, 42% on Nb, 30% on S, 28% on Ga", "2.54: down, empty, 37% on S, 36% on Nb, 27% on Ga", "3.05: down, empty, 42% on Ga, 36% on S, 21% on Nb"], "r²SCAN+rVV10 with spin–orbit coupling": ["0.43: filled", "1.01: empty", "1.38: empty", "1.79 (×2): empty", "1.89: empty", "1.95: empty", "2.03: empty", "2.45: empty", "2.55: empty"]}, "charge_correction_eV": 0.79, "nearest_atoms": ["Nb 0.00 0.00 1.69", "Ga -0.01 -0.03 -1.03", "S -0.02 2.22 2.26", "S 1.90 -1.18 2.37", "S -1.91 -1.16 2.39"]}, {"charge": 0, "method": "HSE06", "net_spin_μB": 2, "structure": "One Nb lies 0.40 Å outwards from a site of Ga, with 3 S at 2.39 Å and 1 Ga at 2.69 Å.", "largest_moments_μB": ["Nb 1.56", "S 0.06", "S 0.06", "S 0.06"], "Bader_charges_e": ["Nb +1.40"], "one_electron_levels_in_the_gap_eV": {"HSE06": ["0.74 (×2): up, filled, 59% on Nb, 26% on S, 14% on Ga", "2.70 (×2): up, empty, 35% on Nb, 33% on S, 32% on Ga", "3.18: up, empty, 50% on Ga, 37% on S, 13% on Nb", "2.97 (×2): down, empty, 42% on Ga, 33% on S, 26% on Nb", "3.17 (×2): down, empty, 42% on Ga, 31% on S, 27% on Nb"], "r²SCAN+rVV10 with spin–orbit coupling": ["0.92 (×2): filled", "2.19 (×2): empty", "2.45 (×2): empty", "2.63 (×2): empty", "2.72: empty"]}, "nearest_atoms": ["Nb 0.00 0.00 1.69", "Ga 0.00 0.00 -1.01", "S 1.96 -1.13 2.44", "S 0.00 2.27 2.44", "S -1.97 -1.14 2.44"]}, {"charge": -1, "method": "HSE06", "net_spin_μB": 3, "structure": "One Nb lies 0.42 Å outwards and 0.27 Å sideways from a site of Ga, with 3 S at 2.41 and 2.46 (×2) Å and 3 Ga at 2.65 and 3.41 (×2) Å.", "largest_moments_μB": ["Nb 2.02", "Ga 0.13", "S 0.10", "S 0.10", "S 0.08", "Ga 0.05", "Ga 0.05"], "Bader_charges_e": ["Nb +1.20"], "one_electron_levels_in_the_gap_eV": {"HSE06": ["0.07 (×2): up, filled, 64% on S, 36% on Ga", "1.23: up, filled, 61% on Nb, 22% on S, 17% on Ga", "1.27: up, filled, 64% on Nb, 24% on S, 13% on Ga", "1.97: up, filled, 42% on Nb, 32% on S, 26% on Ga", "3.08: up, empty, 41% on Ga, 35% on S, 24% on Nb", "0.06: down, filled, 62% on S, 36% on Ga", "0.10: down, filled, 64% on S, 36% on Ga", "0.22: down, filled, 43% on S, 39% on Ga, 18% on Nb"], "r²SCAN+rVV10 with spin–orbit coupling": ["0.06 (×3): filled", "0.09: filled", "0.19: filled", "1.32: filled", "1.43: filled", "1.94: filled", "2.62: empty", "2.76 (×2): empty"]}, "charge_correction_eV": 0.77, "nearest_atoms": ["Nb 0.00 0.00 1.73", "Ga -0.22 0.13 -0.90", "S 1.93 -1.11 2.66", "S -2.17 -0.94 2.41", "S -0.27 2.35 2.40", "Ga 1.60 -2.98 1.28", "Ga 3.37 0.11 1.28", "Ga -2.05 -2.95 1.28", "Ga 1.54 3.26 1.28", "Ga -2.03 3.26 1.26", "Ga -3.84 0.13 1.26"], "next_states_found": [{"higher_by_eV": {"HSE06": 0.29}, "net_spin_μB": 1, "structure": "One Nb lies 0.41 Å outwards and 0.06 Å sideways from a site of Ga, with 3 S at 2.42 (×2) and 2.44 Å and 1 Ga at 2.63 Å."}]}, {"charge": -2, "method": "HSE06", "net_spin_μB": 4, "structure": "One Nb lies 0.31 Å outwards and 0.11 Å sideways from a site of Ga, with 3 S at 2.48 (×2) and 2.51 Å and 3 Ga at 2.62 and 3.41 (×2) Å.", "largest_moments_μB": ["Nb 2.32", "Ga 0.18", "S 0.11", "S 0.11", "Ga 0.11", "S 0.11", "Ga 0.11"], "Bader_charges_e": ["Nb +1.04"], "one_electron_levels_in_the_gap_eV": {"HSE06": ["0.08: up, filled, 56% on S, 39% on Ga, 5% on Nb", "0.12 (×2): up, filled, 63% on S, 36% on Ga", "1.60: up, filled, 64% on Nb, 20% on S, 16% on Ga", "1.64: up, filled, 65% on Nb, 21% on S, 14% on Ga", "2.43 (×2): up, filled, 36% on Nb, 33% on Ga, 31% on S", "0.06: down, filled, 64% on S, 35% on Ga", "0.15 (×2): down, filled, 64% on S, 36% on Ga", "0.46: down, filled, 42% on Ga, 40% on S, 19% on Nb"], "r²SCAN+rVV10 with spin–orbit coupling": ["0.06 (×2): filled", "0.12 (×3): filled", "0.13: filled", "0.39: filled", "1.66: filled", "1.73: filled", "2.35 (×2): filled"]}, "charge_correction_eV": 3.09, "nearest_atoms": ["Nb 0.00 0.00 1.62", "Ga -0.08 -0.04 -1.00", "S 1.92 -1.25 2.56", "S -0.14 2.29 2.55", "S -2.04 -1.16 2.50", "Ga 3.38 -0.04 1.28", "Ga 1.64 2.97 1.28", "Ga -1.87 -3.09 1.29", "Ga -3.63 -0.06 1.29", "Ga 1.69 -3.12 1.27", "Ga -1.87 3.05 1.27"]}], "lowest_neutral_shapes_of_the_search": [{"method": "r²SCAN+rVV10, roughly, in the small cell", "above_the_lowest_eV": 0.0, "net_spin_μB": 2, "structure": "One Nb lies 0.39 Å outwards from a site of Ga, with 3 S at 2.39 Å and 1 Ga at 2.67 Å."}, {"method": "r²SCAN+rVV10, roughly, in the small cell", "above_the_lowest_eV": 0.67, "net_spin_μB": 2, "structure": "One S lies 1.02 Å inwards and 0.29 Å sideways from a site of S, with 3 Ga at 2.36 (×2) and 2.46 Å and 1 Nb at 2.72 Å. One Nb lies 0.08 Å inwards and 0.40 Å sideways from a site of Ga, with 4 S at 2.44 (×3) and 2.72 Å and 1 Ga at 2.60 Å. Those two sites are 4.07 Å apart."}, {"method": "r²SCAN+rVV10, roughly, in the small cell", "above_the_lowest_eV": 0.8, "net_spin_μB": 0, "structure": "One Nb lies 0.43 Å outwards and 0.30 Å sideways from a site of Ga, with 3 S at 2.31, 2.33 and 2.43 Å and 3 Ga at 2.63 and 3.38 (×2) Å."}, {"method": "r²SCAN+rVV10, roughly, in the small cell", "above_the_lowest_eV": 1.19, "net_spin_μB": 2, "structure": "One Nb lies 0.73 Å inwards and 0.49 Å sideways from a site of Ga, with 3 Ga at 2.46 and 3.38 (×2) Å and 5 S at 2.51 (×2), 2.61, 2.83 and 2.85 Å. Around a taken site of Ga, Ga–S has closed from 4.07 to 3.57 Å. The sheet bends by 0.2 Å across the cell."}], "run_times": ["r²SCAN+rVV10 single point in our DFT code (48 atoms): 14 s on 4 vCPUs (AMD EPYC).", "r²SCAN+rVV10 rough relaxations of the search, up to eight in turn, in our DFT code, 20 runs (48 atoms): 73 to 1,823 s each on 4 vCPUs (AMD EPYC 9755).", "relaxations with a learned potential, and not DFT (48 atoms): 6 s on one shared H100.", "r²SCAN+rVV10 single point in our DFT code, 7 runs (144 atoms): 38 to 213 s each on 16 vCPUs (AMD EPYC, AMD EPYC 9755).", "r²SCAN+rVV10 relaxation in our DFT code, 9 runs (144 atoms): 150 to 397 s each on 16 vCPUs (AMD EPYC 9755, Intel Xeon 6975P-C).", "HSE06 single point in our DFT code (144 atoms): 14 s on one H200.", "HSE06 relaxation in our DFT code, 15 runs (144 atoms): 13 to 35 s each on one H100.", "HSE06 search for a lower electronic state in our DFT code, 5 runs (144 atoms): 37 to 62 s each on one H100.", "r²SCAN+rVV10 search for a lower electronic state in our DFT code, 5 runs (144 atoms): 407 to 665 s each on 16 vCPUs (AMD EPYC 9755).", "screened hybrid single point in our DFT code (144 atoms): 35 s on one H200.", "screened hybrid single point with a search for a lower electronic state in our DFT code, 5 runs (144 atoms): 46 to 158 s each on one H100.", "rev-vdW-DF2 single point in our DFT code (144 atoms): 43 s on 16 vCPUs (AMD EPYC).", "rev-vdW-DF2 relaxation with a search for a lower electronic state in our DFT code, 5 runs (144 atoms): 178 to 513 s each on 16 vCPUs (AMD EPYC 9755).", "r²SCAN+rVV10 spin–orbit single point in our DFT code (144 atoms): 12 s on one H200.", "r²SCAN+rVV10 spin–orbit single point with a search for a lower electronic state in our DFT code, 5 runs (144 atoms): 21 to 44 s each on one H100."]}